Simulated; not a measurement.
{"formula": "Fr2EuAgF6", "space_group": "Fm-3m", "property": "relaxed structure and formation energy", "method": {"name": "r²SCAN", "program": "dft", "known_error": "On oxides and halides in our tests, it missed measured formation enthalpies by 0.07 eV per atom and volumes by 1% on average."}, "notes": ["DFT took every step of the relaxation. No distortion of lower symmetry was looked for, except any that an order of spins or orbitals brings, so the crystal may be unstable against one.", "The values with spin–orbit coupling rest on a further run, with no atom moved and the spins started along c. All the others leave it out.", "The hull is built from a list of measured and predicted phases of these elements, in the same method. Most of those were relaxed by a learned potential and then loosely by DFT, which in a few left the potential's cell as it was.", "Our list of phases has no other structure of this formula, so none was compared.", "Nearly all the compounds of Fr from which the hull is built are copies of like elements' compounds, so a missing competing phase is likelier than usual.", "r²SCAN puts Eu's filled 4f levels too high, which narrows the gap of a compound of divalent Eu or closes it, and its volume can be 5% too small. It also binds trivalent Eu too weakly, by about 0.6 eV for each Eu atom beyond its usual error, in our test against measurement.", "Francium has no stable isotope, so this crystal is radioactive.", "Its gap is called direct or indirect in the zone of the magnetic cell, which is twice as large as the crystal's primitive cell and folds its bands.", "Beside the open 4f shell of trivalent Ce, Eu or Yb, the gap in r²SCAN usually opens at the 4f levels, and was 4 to 8 times too narrow in our tests on five oxides.", "r²SCAN can choose the wrong magnetic order, or give one to a crystal that really has none."], "caution": "Some of these results are doubtful; see the notes after them.", "structure": {"cell": {"a": 9.35}, "sites": [["Fr", "8c", 0.25, 0.25, 0.25], ["Ag", "4a", 0, 0, 0], ["Eu", "4b", 0.5, 0.5, 0.5], ["F", "24e", 0.2608, 0, 0]], "relaxed_in": "r²SCAN", "before_relaxation": {"source": "a guess, made by putting other elements into another crystal's structure, with its cell estimated from like compounds, by learned potentials and a fit to DFT's volumes", "space_group": "Fm-3m", "cell": {"a": 9.436}, "sites": [["Fr", "8c", 0.25, 0.25, 0.25], ["Ag", "4a", 0, 0, 0], ["Eu", "4b", 0.5, 0.5, 0.5], ["F", "24e", 0.2593, 0, 0]]}}, "values": {"formation_energy_eV_per_atom": -2.98, "energy_above_hull_meV_per_atom": 0, "band_gap_eV": 0.34, "gap_is_direct": false, "least_direct_gap_eV": 0.36, "density_g_per_cm3": 6.66, "volume_Å3_per_atom": 20.44, "magnetic_order": "antiferromagnetic", "kind_of_order_is_decided_in_this_method": false, "net_moment_μB_per_formula_unit": 0.0, "formation_energy_with_spin_orbit_eV_per_atom": -2.987, "band_gap_with_spin_orbit_eV": 0.33, "dimensions_of_bonding": 3, "is_polar": false, "nearest_neighbours_Å": {"Eu–F": 2.24, "Ag–F": 2.44, "Fr–F": 3.31}, "neighbours": {"Fr": "12 F at 3.31 Å [FrF₁₂ cuboctahedron]", "Ag": "6 F at 2.44 Å [AgF₆ octahedron]", "Eu": "6 F at 2.24 Å [EuF₆ octahedron]", "F": "1 Eu at 2.24 Å, 1 Ag at 2.44 Å and 4 Fr at 3.31 Å"}, "lowest_mixture_of_other_formulas": [{"formula": "FrEu3F10", "space_group": "Fm-3m", "share_of_atoms": 0.467, "formation_energy_eV_per_atom": -3.846, "structure_is_by_analogy": true}, {"formula": "Fr2AgF4", "space_group": "Cmce", "share_of_atoms": 0.233, "formation_energy_eV_per_atom": -2.274, "structure_is_by_analogy": true}, {"formula": "FrF", "space_group": "Fm-3m", "share_of_atoms": 0.2, "formation_energy_eV_per_atom": -2.761, "structure_is_by_analogy": true}, {"formula": "Ag2F", "space_group": "P-3m1", "share_of_atoms": 0.1, "formation_energy_eV_per_atom": -0.847, "structure_is_from": "the Materials Project"}], "energy_above_that_mixture_meV_per_atom": -18}, "notes_on_the_results": {"notes": ["The lowest orders that were compared lie within 1 meV per magnetic atom of each other, so in this method the crystal would order only below about 10 K, if at all, unless other pairs of spins couple more strongly.", "Through its 6 F, Ag shares corners with 6 Eu. Through its 6 F, Eu shares corners with 6 Ag. That count leaves out Fr.", "The formation energy is relative to bcc Fr (a calculated form, as the solid has never been made), fcc Ag, distorted bcc Eu (antiferromagnetic in r²SCAN) and F₂ molecules.", "The relaxed crystal is itself among the listed phases, one built by analogy with a form of Cs₂AgYF₆.", "Its Eu has a moment of about 6 μB, which marks it as trivalent, or nearly so. The real trivalent ion has no moment in its ground state, since its orbital moment, which is left out here, cancels its spin. r²SCAN also puts its one empty majority-spin 4f level at or just above the Fermi level, which closes any real gap or makes it far too narrow.", "The magnetic order is undecided, since the lowest states are too close to rank with confidence.", "A distortion to a lower symmetry strains the crystal by up to 0.4% and shifts atoms by up to 0.03 Å, which is averaged out in the structure that is given.", "Spin–orbit coupling changes the gap by at most a third, and on average narrows the direct gaps by under a third of the least one, so the bands are taken not to be inverted by it."]}, "run_times": {"relaxation_and_ground_state": ["r²SCAN single point, 13 runs (spin-polarised): from 10 s to 57 s (both of those: 10 atoms, 5×5×5 k-mesh, light settings) on 4 vCPUs, summing to 6.3 min.", "r²SCAN single point, 4 runs (20 atoms, spin-polarised): from 35 s to 47 s (both of those: 64 k-points, light settings) on 16 vCPUs, summing to 2.7 min.", "r²SCAN relaxation, 5 runs (spin-polarised): from 17 s (10 atoms, 6×6×6 k-mesh, 2 steps) to 3.2 min (20 atoms, 216 k-points, 7 steps) on 16 vCPUs, summing to 6.8 min.", "r²SCAN single point with band energies, 3 runs (20 atoms, spin-polarised): from 19 s (36 k-points, bands at 12 k-points) to 80 s (96 k-points, bands at 121 k-points) on 16 vCPUs, summing to 2.9 min.", "r²SCAN+SOC single point with band energies, 2 runs (20 atoms, 36 k-points): 5.9 min (bands at 12 k-points) and 47 min (with a search for the band edges over many further k-points) on 16 vCPUs.", "Together these used 18 vCPU-hours."]}}